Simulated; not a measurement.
{"material": "amorphous Al₆₁Zr₃₁Hf₈ oxide", "nominal_atomic_percent": {"Al": 22.63, "Hf": 2.97, "O": 62.89, "Zr": 11.5}, "how_its_cells_were_made": "The learned potential PET-MAD-S 1.6 cooled 6 melts of about 98 atoms (starting temperature 3300 to 4200 K) at 73 to 92 K/ps, with its pressure corrected to DFT's, to 45% of their starting temperature, and then to 300 K in a few ps. VASP, in r²SCAN+rVV10 without spin, then relaxed each glass's atoms and volume at 0 K. Springs kept the hot anions from pairing. So fast a quench leaves more disorder than a real glass has, and the composition may really crystallise or unmix.", "cell": "Number 5 of 6. One cell's values scatter about the glass's.", "atoms_in_the_cell": {"Al": 22, "Hf": 3, "O": 61, "Zr": 11}, "structure": {"method": "A learned potential's quench, last relaxed in r²SCAN+rVV10 by our DFT code.", "cubic_cell_side_angstrom": 10.351, "positions_angstrom": {"Al": [[0.16, 6.13, 9.84], [5.14, 9.05, 1.93], [7.52, 5.08, 8.95], [3.64, 9.79, 6.0], [0.47, 6.63, 6.7], [9.86, 3.81, 0.73], [9.53, 9.42, 1.54], [2.04, 5.21, 2.15], [3.75, 6.75, 5.97], [6.06, 0.43, 7.52], [6.62, 10.15, 0.08], [5.16, 2.76, 9.4], [3.01, 1.91, 8.05], [9.78, 8.59, 8.94], [7.11, 7.88, 7.27], [7.81, 4.61, 3.09], [4.37, 3.52, 4.36], [4.43, 1.74, 1.81], [3.06, 5.02, 9.27], [2.19, 10.24, 2.93], [0.31, 3.67, 8.23], [2.22, 8.23, 1.22]], "Hf": [[8.99, 0.86, 7.99], [1.43, 1.26, 5.48], [9.5, 2.0, 3.1]], "O": [[1.13, 5.09, 3.75], [0.63, 2.84, 1.86], [2.66, 8.0, 9.92], [7.83, 9.21, 0.94], [3.9, 4.89, 5.59], [4.93, 3.07, 0.75], [3.42, 9.08, 2.15], [6.41, 3.7, 8.68], [4.23, 6.07, 8.43], [3.23, 5.38, 0.65], [2.66, 10.07, 4.61], [5.67, 6.64, 6.34], [9.23, 2.78, 7.51], [5.66, 7.2, 2.03], [3.56, 4.42, 2.92], [4.14, 7.45, 4.42], [9.15, 4.94, 9.61], [2.09, 6.23, 6.29], [7.47, 0.95, 6.52], [5.56, 8.64, 0.06], [2.83, 2.68, 4.88], [10.33, 2.68, 9.74], [6.1, 5.03, 3.42], [0.46, 5.3, 1.11], [2.5, 1.55, 9.65], [7.34, 6.9, 8.81], [1.65, 7.02, 2.33], [9.5, 8.58, 3.12], [3.52, 8.31, 6.92], [1.35, 4.97, 9.01], [5.9, 9.04, 7.88], [10.18, 0.26, 6.35], [10.22, 10.24, 9.33], [8.85, 5.28, 4.39], [0.07, 2.84, 4.94], [5.68, 3.1, 5.69], [7.49, 8.19, 5.49], [7.82, 2.92, 4.16], [5.1, 2.15, 3.39], [8.28, 0.44, 3.99], [1.6, 2.84, 7.22], [10.25, 7.52, 5.29], [5.5, 0.44, 1.25], [8.53, 3.56, 1.87], [1.05, 9.57, 1.45], [7.55, 5.0, 7.04], [4.82, 1.34, 8.41], [3.83, 3.6, 8.47], [9.64, 7.7, 0.18], [7.23, 0.71, 9.08], [2.69, 0.56, 6.97], [2.76, 1.26, 1.98], [10.35, 4.9, 6.71], [8.62, 8.96, 7.65], [6.54, 5.35, 0.27], [9.41, 0.82, 1.47], [5.97, 9.34, 3.5], [0.26, 7.2, 8.32], [8.28, 6.28, 2.22], [0.64, 0.61, 3.69], [5.18, 0.23, 5.9]], "Zr": [[5.48, 4.6, 6.98], [1.06, 1.28, 0.54], [4.27, 8.02, 8.8], [7.39, 7.2, 0.62], [9.16, 9.31, 5.11], [8.67, 3.81, 5.83], [5.04, 5.09, 1.63], [10.09, 6.62, 3.3], [1.75, 4.31, 5.47], [6.03, 7.38, 4.18], [6.46, 1.12, 4.59]]}}, "density": {"method": "The volume that VASP's r²SCAN+rVV10 gave after the learned potential's quench.", "known_error": "It was 4% from the measured density (root mean square) in 45 oxide glasses and dense films.", "g_per_cm3": 4.65}, "thermal_conductivity": {"method": "Calculated by the harmonic theory of Allen and Feldman, in r²SCAN+rVV10 without spin, by our plane-wave PAW DFT code. That relaxed the cell's atoms again at its volume, to 0.003 eV/Å, and found its force constants by perturbation theory, at 500 eV and Γ. They were interpolated to 4×4×4 wavevectors, with the long-ranged forces of the Born charges. A mode's diffusivity sums its couplings to the others by the heat flux, and we gave that sum's delta function a Gaussian's standard deviation of 1.4 meV, which is four spacings of the lower half of the modes. The modes have Bose–Einstein statistics, and the structure is frozen at every temperature. Anharmonicity, the long free paths of sound waves, any electrons' heat and a film's interfaces are left out.", "known_error": "It usually reads low, and it failed its check on films. For about 55 bulk oxide glasses at room temperature, it gave a median 0.8 of the measured value, and 0.65 to 1.1 for eight in ten. About a quarter of those were measured as diffusivities, which we multiplied by our own heat capacities. For 19 oxide and nitride films the median was 0.8 too, but that range was 0.5 to 1.6, and it predicted the changes between one laboratory's films no better than assuming none. In–Zn and In–Ga–Zn oxides read 0.45 to 0.75, and no oxide of Hf or Zr could be checked. Other temperatures are nearly unchecked, and the cold values can be much lower still, as Si₃N₄'s was at 100 K.", "at_300_k_w_per_m_k": 1.07, "along_x_y_and_z_at_300_k_w_per_m_k": [1.08, 1.05, 1.09], "by_temperature_w_per_m_k": {"100 K": 0.445, "150 K": 0.67, "200 K": 0.847, "250 K": 0.978, "300 K": 1.07, "400 K": 1.2, "500 K": 1.27, "600 K": 1.31}}, "dielectric_response": {"method": "Perturbation theory in r²SCAN+rVV10 by our DFT code, on a shifted 2×2×2 mesh, with the ions' part from the harmonic modes at Γ. One soft mode can dominate that part in a cell.", "known_error": "These weren't themselves checked against measurements. In 356 oxide cells both constants were a median 2% above those of a method in VASP, whose static constant erred by about 25% against measured oxides. That one was 1.6 to 1.8 times too high for five of nine films with much La or Zr, and only 0.4 to 0.6 of the four highest measured constants, those of Nb₂O₅, SrTa₂O₆, LaLuO₃ and a bismuth borate.", "electronic_dielectric_constant": 3.59, "static_dielectric_constant": 14.0, "mean_born_charges_e": {"Al": 2.92, "Hf": 4.7, "O": -2.14, "Zr": 4.75}}, "run_times": ["r²SCAN+rVV10 relaxation, perturbation theory with a field and Allen–Feldman sums in our DFT code (97 atoms): 469 s on 16 vCPUs (AMD EPYC)."]}